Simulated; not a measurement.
{"material": "amorphous Hf₅₂Zr₃₇Al₁₁ oxide", "family": "amorphous high-κ oxides", "design": {"base": "Hf", "second": "Al", "second_percent": 11, "third": "Zr", "third_percent": 37, "fourth": null, "fourth_percent": 0, "nitrogen": 0}, "nominal_atomic_percent": {"Al": 3.74, "Hf": 17.66, "O": 66.04, "Zr": 12.56}, "method": "One cell of this glass, which learned potentials quenched from the melt and DFT then relaxed. One cell's values scatter about the glass's. Springs kept the hot anions from pairing. So fast a quench leaves more disorder than a real glass has, and the composition may really crystallise or unmix. VASP then calculated the cells in r²SCAN+rVV10 at one k-point, without spin. A cell counts as relaxed if no force is over 0.15 eV/Å. A learned potential proposes how the ions follow a strain or a field, and directions in which it slides are pinned. That can leave one cell's modulus a fifth too high. The moduli are Voigt's averages, an upper bound. Neighbours are counted within 1.32 times the cation's usual distance to its three nearest anions, and their means are over the cations. The mean bond length averages each kind of bond's median. The formation energy is from the elements' crystals and molecules, whose runs had their own cutoff and k-meshes, with no correction. The electrons' responses are plain r²SCAN's. The spectrum is of independent electrons on a finer mesh, with the empty bands raised by HSE06's shift. Tauc's line is fitted where α is 30,000 to 200,000 per cm, and no gap is given where it ends well below the cells' lowest transitions. The index is at 633 nm, from ε∞ in a finite field, with that spectrum's dispersion.", "check_against_measurements": {"summary": "Against measurements on dense films and bulk glasses of oxides and oxynitrides, this method's mean error, and its root-mean-square error in a change, were: density 1% low and 5% (45 cases); Young's modulus 18% low and 21% (29 cases); index 1% high and 3% (34 cases); dielectric constant κ 3% low and 37% (76 cases); Tauc gap 13% low and 23% (31 cases, and 1 with no value). Over amorphous materials of all sorts, they were 1% high and 2% for 50 bond lengths, and 1% high and 13% for 53 coordination numbers. No formation energy or thermal conductivity was compared.", "properties": {"density": {"bar": "met", "least_change_taken_as_resolved": "12%"}, "Young's modulus": {"bar": "missed, with an error in a change of 21% (23% among films), against a bar of 11% and 64% for predicting no change", "least_change_taken_as_resolved": "26%"}, "refractive index": {"bar": "missed, with an error in a change of 4.1% among films, against a bar of 3.5% and 19% for predicting no change", "least_change_taken_as_resolved": "7%"}, "dielectric constant κ": {"bar": "missed, with an error in a change of 37% (45% among films), against a bar of 15% and 90% for predicting no change", "least_change_taken_as_resolved": "57%"}, "Tauc gap": {"bar": "missed, with an error in a change of 23%, against a bar of 9% and 39% for predicting no change", "least_change_taken_as_resolved": "26%"}, "mean bond length": {"bar": "missed, with an error in a change of 2.7% among films, against a bar of 2% and 22% for predicting no change", "least_change_taken_as_resolved": "4%"}, "mean coordination number": {"bar": "missed, with an error in a change of 13% (15% among films), against a bar of 10% and 69% for predicting no change", "least_change_taken_as_resolved": "17%"}}}, "known_limit": "In the comparison with measurements, five of nine films with much La or Zr had a calculated κ of 1.6 to 1.8 times the measured one, though two of LaLuO₃ had a third too little. So a rise in κ that comes from adding either may not be real.", "atoms_in_the_cell": {"Al": 4, "Hf": 18, "O": 68, "Zr": 13}, "density_g_per_cm3": 7.431, "youngs_modulus_gpa": 123.233, "mean_coordination": 6.257, "mean_bond_length_angstrom": 2.095, "formation_energy_ev_per_atom": -3.637, "static_dielectric_constant": 19.897, "refractive_index": 2.105, "tauc_gap_ev": 5.169, "bulk_modulus_gpa": 136.401, "shear_modulus_gpa": 45.661, "electronic_dielectric_constant": 4.293, "hse06_gap_between_levels_at_gamma_ev": 4.975, "failures": [], "structure_from_the_learned_potential": {"cubic_cell_side_angstrom": 10.792, "positions_angstrom": {"Al": [[5.412, 6.525, 3.485], [4.839, 6.914, 0.373], [0.035, 6.312, 4.175], [0.276, 4.129, 9.309]], "Hf": [[6.803, 8.968, 1.471], [8.093, 5.989, 5.539], [3.206, 3.455, 7.207], [6.932, 9.09, 5.059], [1.992, 10.197, 1.115], [5.845, 3.227, 4.423], [5.518, 0.754, 6.827], [7.1, 1.423, 2.051], [4.751, 6.111, 8.208], [2.251, 2.696, 0.804], [3.261, 9.098, 8.928], [9.707, 9.748, 3.118], [0.21, 3.991, 6.023], [0.956, 1.053, 8.744], [1.666, 6.504, 10.361], [5.259, 0.571, 10.264], [10.256, 7.892, 7.04], [9.403, 6.788, 1.903]], "O": [[5.716, 8.443, 10.532], [2.688, 1.068, 2.232], [3.571, 10.324, 10.517], [1.999, 3.138, 5.512], [6.567, 7.067, 8.362], [5.038, 10.163, 8.454], [8.326, 1.457, 8.063], [8.217, 8.206, 2.867], [10.773, 9.779, 1.376], [1.172, 4.218, 7.783], [0.184, 0.283, 4.119], [8.92, 2.16, 1.168], [2.738, 3.56, 2.676], [10.618, 3.23, 4.177], [7.156, 10.079, 6.962], [6.414, 7.028, 4.837], [0.3, 1.282, 6.748], [5.077, 10.163, 5.412], [3.698, 4.472, 9.031], [8.449, 7.911, 5.992], [4.127, 2.356, 0.048], [8.764, 5.091, 1.108], [8.466, 7.818, 0.294], [10.602, 7.936, 3.539], [5.784, 5.584, 10.364], [5.004, 4.8, 3.508], [1.318, 8.307, 5.942], [10.11, 9.828, 6.568], [0.706, 7.483, 8.667], [2.683, 1.905, 8.264], [5.813, 4.393, 7.906], [9.089, 5.633, 3.754], [3.604, 7.134, 9.666], [8.191, 10.534, 1.91], [2.711, 0.477, 4.788], [5.908, 9.278, 3.317], [8.983, 8.29, 8.636], [7.65, 2.992, 3.258], [10.053, 5.504, 9.525], [1.924, 10.161, 7.876], [3.751, 7.039, 3.906], [0.518, 2.571, 1.932], [6.612, 2.066, 0.219], [5.452, 1.565, 3.344], [7.031, 1.766, 5.92], [4.603, 2.487, 6.007], [10.117, 10.709, 9.605], [3.078, 9.314, 2.489], [7.304, 10.536, 10.067], [5.67, 1.899, 8.583], [1.645, 5.766, 4.784], [1.705, 8.795, 10.393], [8.343, 10.483, 4.582], [3.964, 7.926, 7.286], [9.3, 3.065, 6.366], [0.186, 7.172, 0.668], [3.68, 5.451, 6.566], [10.287, 6.03, 5.926], [7.742, 3.726, 9.497], [3.165, 6.314, 1.121], [5.603, 10.744, 1.406], [1.536, 1.08, 10.685], [1.466, 4.422, 10.617], [0.492, 5.505, 2.573], [6.932, 4.388, 5.596], [10.42, 2.532, 9.395], [5.791, 7.093, 1.881], [8.341, 5.355, 7.519]], "Zr": [[7.529, 3.38, 7.392], [8.683, 1.471, 10.053], [10.3, 8.754, 10.208], [9.565, 3.651, 2.406], [4.277, 10.603, 3.411], [2.588, 5.482, 2.894], [1.512, 2.04, 3.743], [6.974, 8.993, 8.752], [9.005, 0.823, 6.268], [1.249, 10.399, 5.872], [8.112, 5.749, 9.561], [2.958, 7.113, 5.712], [5.469, 3.605, 9.852]]}}, "structure_relaxed_by_dft": {"cubic_cell_side_angstrom": 10.772, "positions_angstrom": {"Al": [[5.4, 6.518, 3.475], [4.812, 6.905, 0.37], [0.032, 6.296, 4.17], [0.28, 4.118, 9.295]], "Hf": [[6.786, 8.954, 1.453], [8.071, 5.983, 5.535], [3.234, 3.449, 7.2], [6.925, 9.077, 5.026], [1.986, 10.18, 1.106], [5.846, 3.216, 4.411], [5.505, 0.755, 6.81], [7.094, 1.417, 2.047], [4.743, 6.1, 8.203], [2.261, 2.686, 0.803], [3.244, 9.071, 8.917], [9.692, 9.736, 3.108], [0.239, 3.987, 6.02], [0.957, 1.054, 8.717], [1.648, 6.477, 10.34], [5.243, 0.567, 10.24], [10.228, 7.88, 7.024], [9.382, 6.776, 1.91]], "O": [[5.686, 8.431, 10.501], [2.69, 1.058, 2.223], [3.554, 10.309, 10.492], [2.019, 3.131, 5.51], [6.545, 7.059, 8.327], [5.022, 10.141, 8.425], [8.293, 1.456, 8.054], [8.195, 8.203, 2.875], [10.745, 9.762, 1.364], [1.191, 4.225, 7.783], [0.186, 0.274, 4.112], [8.914, 2.149, 1.169], [2.746, 3.544, 2.676], [10.597, 3.216, 4.185], [7.151, 10.078, 6.931], [6.397, 7.015, 4.83], [0.307, 1.292, 6.733], [5.077, 10.148, 5.388], [3.687, 4.462, 9.04], [8.438, 7.913, 5.965], [4.129, 2.336, 0.053], [8.745, 5.08, 1.101], [8.439, 7.782, 0.296], [10.581, 7.917, 3.524], [5.768, 5.592, 10.325], [4.999, 4.792, 3.486], [1.297, 8.287, 5.929], [10.083, 9.823, 6.572], [0.708, 7.485, 8.649], [2.694, 1.891, 8.245], [5.765, 4.364, 7.876], [9.064, 5.629, 3.749], [3.582, 7.113, 9.648], [8.181, 10.509, 1.888], [2.709, 0.466, 4.787], [5.884, 9.245, 3.296], [8.96, 8.255, 8.624], [7.64, 2.991, 3.256], [10.066, 5.51, 9.515], [1.907, 10.137, 7.872], [3.741, 7.021, 3.9], [0.525, 2.559, 1.936], [6.612, 2.054, 0.21], [5.446, 1.56, 3.333], [7.019, 1.783, 5.902], [4.601, 2.47, 5.98], [10.109, 10.684, 9.579], [3.071, 9.286, 2.476], [7.29, 10.492, 10.05], [5.651, 1.895, 8.562], [1.632, 5.738, 4.791], [1.702, 8.761, 10.388], [8.318, 10.49, 4.553], [3.948, 7.914, 7.275], [9.298, 3.079, 6.385], [0.179, 7.155, 0.673], [3.667, 5.439, 6.559], [10.261, 6.017, 5.922], [7.718, 3.742, 9.488], [3.151, 6.302, 1.12], [5.597, 10.729, 1.396], [1.526, 1.083, 10.664], [1.464, 4.391, 10.607], [0.486, 5.483, 2.572], [6.912, 4.387, 5.592], [10.397, 2.528, 9.365], [5.782, 7.075, 1.866], [8.315, 5.375, 7.52]], "Zr": [[7.521, 3.39, 7.387], [8.678, 1.455, 10.036], [10.284, 8.734, 10.192], [9.559, 3.639, 2.409], [4.266, 10.588, 3.397], [2.59, 5.465, 2.896], [1.517, 2.037, 3.744], [6.953, 8.983, 8.71], [8.978, 0.834, 6.251], [1.245, 10.374, 5.866], [8.114, 5.768, 9.569], [2.945, 7.099, 5.707], [5.473, 3.595, 9.846]]}}, "run_times": ["melt and quench on the learned potential PET-MAD-S 1.6 (with VASP's single points, to correct its pressure), 6 runs (100 to 103 atoms): 7,286 to 9,114 s each on 4 vCPUs (AMD EPYC).", "r²SCAN+rVV10 relaxation in VASP, 6 runs (100 to 103 atoms): 406 to 693 s each on 16 vCPUs (AMD EPYC).", "r²SCAN response to a field in VASP, 4 runs (100 to 103 atoms): 987 to 2,273 s each on 16 vCPUs (AMD EPYC, Intel Xeon).", "r²SCAN+rVV10 force constants in VASP, 4 runs (100 to 103 atoms): 568 to 827 s each on 16 vCPUs (AMD EPYC, Intel Xeon).", "r²SCAN+rVV10 elastic constants in VASP, 5 runs (100 to 103 atoms): 753 to 1,236 s each on 16 vCPUs (AMD EPYC, Intel Xeon).", "HSE06 levels in VASP, 4 runs (100 to 103 atoms): 197 to 334 s each on 16 vCPUs (AMD EPYC, Intel Xeon).", "r²SCAN optical spectrum in VASP, 4 runs (100 to 103 atoms): 607 to 1,048 s each on 16 vCPUs (AMD EPYC).", "r²SCAN+rVV10 elastic constants in VASP, with no result: 1,311 s on 16 vCPUs (AMD EPYC)."]}